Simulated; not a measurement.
{"formula": "BaCaFeSe3", "space_group": "Cmcm", "property": "orbital make-up of the electronic states", "method": {"name": "r²SCAN+rVV10, with Löwdin's projections of the states", "program": "our DFT code", "known_error": "In our tests on 61 crystals, our DFT code and VASP agreed within 0.05 eV on a centre and 1 point on a share nine times in ten, but another choice of orbitals often changes a share by 10 to 60% of itself, and typically moves a centre by 0.1 eV, or by 0.3 for an early metal's d and 0.7 for a metal's p."}, "notes": ["Our DFT code projects the states on free atoms' orbitals, made orthogonal by Löwdin's method, and our own script averages over energy, so counts and shares are approximate.", "A shell's centre is the mean energy of the middle 80% of its filled states, over all its element's atoms, and its marks are the means around their 10% and 90% points. Its count includes its share of the bonds, so a formally empty shell has one too.", "Energies are from the valence-band top, and states are counted down to −12 eV, or −17 for Ba 5p and Se 4p. A shell may have gaps between its marks, so its centre is a mean and needn't be a level. Weight in a distant band can pull a mark far out, and the centre too.", "The shares of the highest filled and the lowest empty state are means over any states that are degenerate with them. Those within 0.3 eV can differ, since a flatter band nearby can outweigh that state.", "The rest of the states lies in shells that aren't named, such as most elements' outer s, or in no orbital, as between the atoms. Most metals' empty p shells aren't projected on, so their neighbours' counts and shares take in part of that weight.", "The empty d shells of Ba and Ca are projected on for the shares, and not for the counts.", "The d shells of Ba and Ca are wide enough to take in part of the neighbours' states, so their weight in the filled states can be too high.", "These states are calculated without spin–orbit coupling, which would split Ba 5p and Se 4p.", "The remaining notes are on the crystal's structure and ground state.", "r²SCAN's large moments can open a gap in a chalcogenide or pnictide of Fe, Co or Ni that is really a metal, as FeSe is, though a real gap may also be over twice as wide.", "r²SCAN+rVV10 can choose the wrong magnetic order, or give one to a crystal that really has none."], "structure": {"cell": {"a": 4.272, "b": 13.81, "c": 10.954}, "sites": [["Ba", "4c", 0, 0.2597, 0.25], ["Ca", "4a", 0, 0, 0], ["Fe", "4c", 0, 0.5378, 0.25], ["Se", "4c", 0, 0.9368, 0.25], ["Se", "8f", 0, 0.3622, 0.5688]], "relaxed_in": "r²SCAN+rVV10", "starting_structure": "a calculated one from the Open Quantum Materials Database"}, "values": {"filled_shells": {"Ba 5p": {"electrons_per_atom": 6.0, "centre_eV": -13.42, "lower_mark_eV": -14.1, "upper_mark_eV": -12.5}, "Fe 3d": {"electrons_per_atom": 6.4, "centre_eV": -3.22, "lower_mark_eV": -4.7, "upper_mark_eV": -0.5}, "Se 4p": {"electrons_per_atom": 5.2, "centre_eV": -2.8, "lower_mark_eV": -4.5, "upper_mark_eV": -1.4}}, "shares_within_0.3_eV_of_the_valence_band_top_percent": {"Fe 3d": 80, "Se 4p": 10, "Ba 5d": 5, "Ca 3d": 1, "the rest": 4}, "shares_within_0.3_eV_of_the_conduction_band_bottom_percent": {"Fe 3d": 73, "Se 4p": 13, "Ba 5d": 5, "Ca 3d": 4, "the rest": 4}, "shares_of_the_highest_filled_state_percent": {"Fe 3d": 66, "Se 4p": 21, "Ba 5d": 6, "Ca 3d": 2, "the rest": 6}, "shares_of_the_lowest_empty_state_percent": {"Fe 3d": 61, "Ba 5d": 20, "Se 4p": 9, "Ca 3d": 3, "the rest": 6}}, "ground_state": {"method": "r²SCAN+rVV10", "program": "our DFT code", "energy_above_hull_meV_per_atom": 54, "magnetic_order": "antiferromagnetic"}, "notes_on_the_results": {"notes": ["The highest energy at which Ba 5p holds most of the states is −13.19 eV, with no empty range between that and the next filled states."]}, "run_times": {"this_property": ["Our DFT code, r²SCAN+rVV10 single point with density of states, 2 runs (12 atoms, 147 k-points, 980-point k-mesh for the density of states, spin-polarised): 2.5 to 3.0 min each on 16 vCPUs (AMD EPYC).", "Of these, the runs added for the analysis of the shells (methods run: r²SCAN+rVV10) used 48 vCPU-minutes.", "Of these, the runs added for the analysis of the band edges (methods run: r²SCAN+rVV10) used 39 vCPU-minutes.", "A calculation may also rest on runs that weren't added for it."]}}